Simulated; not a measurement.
{"formula": "TiFe2Ir", "space_group": "F-43m", "property": "plasma frequency and Fermi velocity", "method": {"name": "r²SCAN", "program": "The DFT code and BoltzTraP2 26.3.1", "known_error": "In our tests on 28 metals, its plasma frequencies missed the measured ones by 13% in the median and were mostly too high, most of all in the magnets Fe and FeSn, at 1.7 and 2.6 times the measured."}, "notes": ["BoltzTraP2 interpolated the bands from 145 irreducible k-points. The sums over the Fermi surface are at 300 K, without spin–orbit coupling. The plasma frequency is Drude's, unscreened. All electrons are taken to have one mean free path λ, which isn't calculated. Correlations that make electrons heavier are left out.", "These are the figures of the magnetic order that is given, and can change much with that order.", "The remaining notes are on the crystal's structure and ground state.", "r²SCAN puts the magnetic metals Cr, Fe and Co too low in energy beside many of their compounds, so one that has been made can seem unstable, most of all where that element is among its competing phases.", "r²SCAN can give a metal moments that are too large, or that the real one lacks, and can choose the wrong order."], "values": {"plasma_frequency_eV": 3.07, "rms_fermi_velocity_1e5_m_per_s": 3.9, "resistivity_times_mean_free_path_1e-16_ohm_m2": 24.0, "spin_polarisation_of_current_percent": 68}, "structure": {"cell": {"a": 5.983}, "sites": [["Ti", "4a", 0, 0, 0], ["Fe", "4b", 0.5, 0.5, 0.5], ["Fe", "4c", 0.25, 0.25, 0.25], ["Ir", "4d", 0.75, 0.75, 0.75]], "relaxed_in": "r²SCAN", "starting_structure": "a calculated one from the Open Quantum Materials Database"}, "ground_state": {"method": "r²SCAN", "program": "dft", "energy_above_hull_meV_per_atom": 51, "magnetic_order": "ferromagnetic"}, "notes_on_the_results": {"notes": ["The mean plasma frequency is 2.81 eV for the majority spin and 1.23 eV for the minority spin, which add in squares. In these sums the two spins have 0.15 and 0.16 states per eV and atom, with root-mean-square velocities of 5.14 and 2.18 × 10⁵ m/s. With one relaxation time, the current's spin polarisation is 68%, in favour of the majority spin."]}, "run_times": {"this_property": ["r²SCAN single point with band energies, 3 runs (4 atoms, 16×16×16 k-mesh, spin-polarised): from 16 s (bands at 56 k-points) to 28 s (bands at 320 k-points) on 4 vCPUs (AMD EPYC), summing to 64 s.", "BoltzTraP2, band interpolation and Boltzmann transport, 2 runs (4 atoms, 9 bands): 12 s (56 irreducible k-points) and 12 s (145 irreducible k-points) on 4 vCPUs (AMD EPYC).", "Together these used 5.9 vCPU-minutes."]}}